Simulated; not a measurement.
{"conductor": "NiAl (CsCl type)", "boundary": "Σ9 (221)[1-10] symmetric tilt boundary", "disorientation_deg": 38.9, "guest": "Mo in place of Al", "series": ["The resistance that guests add to the Σ9 (221)[1-10] symmetric tilt boundary of NiAl (CsCl type)", "The resistance that Mo adds to conductors' grain boundaries"], "method": "Landauer transmission at zero bias between two semi-infinite perfect crystals, from plane-wave PAW DFT in our DFT code, in r²SCAN, PBEsol and LAK (the meta-GGA of Lebeda, Aschebrock and Kümmel), all on one structure. The junction's potential comes from a slab of 102 atoms, with about 15 Å or more of each crystal, k-points that span 38 Å or more, a Gaussian smearing of 0.1 eV and no search for lower electronic states. Each crystal's potential comes from a bulk run of its own. The plane waves fade out smoothly around 480 eV in r²SCAN, 360 eV in PBEsol and 570 eV in LAK. The conductance per area, G, is averaged over the electrons' energies at 300 K, with the atoms at rest, and is summed over 648 inequivalent k-points in r²SCAN, which the program refined. With G₁ and G₂ the perfect crystals' ballistic conductances, the specific resistance is 1/G − (1/G₁ + 1/G₂)/2, a formula that takes the arriving electrons' directions to be randomised. 1 fΩ m² is 10⁻¹⁵ Ω m². Those sizes and methods are of the cell with 4.06 guests per nm². The clean boundary has the same cutoffs, in its own repeat.", "structure_found_by": "The clean boundary is flat, ordered and at 0 K. 5,180 trials on interatomic potentials, ranked by the learned potential PET-MAD, proposed its forms, at the crystal's own composition. r²SCAN relaxed the best in a periodic bicrystal, whose boundaries are about 14 Å apart, and this is the lowest that ended soundly, or the simplest that ties with it. It was then set between two perfect crystals at r²SCAN's lattice, which were held at the offset of that bicrystal's grains, and r²SCAN relaxed the 20 Å between them again, in a slab with about 7 Å or more of each. At 1.35 guests per nm², a learned potential proposed the guest's sites, r²SCAN relaxed 6 of them, and the lowest sound one was taken. Each denser cell starts from that site in a smaller repeat, with no new search, so it needn't be the lowest form at its coverage, and whether it would form wasn't calculated. Every cell was relaxed as a bicrystal with guests at one of its two boundaries, whose grains could part and slide, and then between perfect crystals as the clean one was. The guests are an ordered array, and not a random one. The dilute guest had no moment over 0.1 μB, so no cell has spin.", "tests": "On 15 ordered grain boundaries in 11 conductors, 25 Å of each crystal in the slab changed the resistance by at most 0.5%. Relaxing a region about 10 Å thicker around each of those boundaries changed its resistance by at most 2%. As a second code, SIESTA with TBtrans repeated 200 of our smaller ordered boundaries in PBEsol, on the same structures and by the same formula. Of those, 95 had a guest, and 183 were drawn at random. It gave no result on 2 more. Our DFT code's whole resistance differed from SIESTA's by a median 1.3%, and by at most 20%. In seven null tests, in which the guest was the host's own atom in a shaken supercell, the resistance came within 1.5% of the clean boundary's, and our margin for a real change is twice that. Without the refined run, what the guests add in the main method moved by a median 0.2% of the clean boundary's resistance, and by at most 3%, in 51 cells of 19 cases. A null test at copper's coherent twin was then 3.6% off, so without that run the margin is 7% at a boundary that reflects under a tenth.", "lab_check": "We found no usable measurement of what a known amount of an impurity adds to a boundary's resistance. On elemental metals' clean boundaries this method missed its lab check, as in earlier studies, since real polycrystals resisted up to several times as much.", "doubts": ["Some of these results are doubtful; see the notes after them."], "the_dilute_site": {"about": "In r²SCAN, PBEsol and RPBE, on r²SCAN's structures, scaled to each method's lattice, at a fixed length and at 0 K. A negative energy favours the boundary over the guest's lowest such site in the bulk. In 20 tests, twice the area moved such an energy by about 0.04 eV on average (3 to 6% of the mean size), and by 0.2 eV at most. The lab check above isn't of these energies.", "sort": "in place of Al", "distance_from_the_boundary's_plane_A": 1.95, "segregation_energy_eV": {"r²SCAN": -0.92, "PBEsol": -0.82, "RPBE": -0.77}}, "by_coverage": [{"guests_per_nm2": 1.35, "guests'_spacing_along_their_rows_and_between_those_A": [8.6, 8.6], "doubts": ["Some of these results are doubtful; see the notes after them."], "results": {"r²SCAN": {"specific_resistance_fOhm_m2": 1.23, "conductance_per_fOhm_m2": 0.4604, "perfect_crystal's_ballistic_conductance_per_fOhm_m2": 1.06, "percent_of_channels_reflected": 56.6, "program's_estimate_of_the_k_sum's_error_in_the_conductance_percent": 0.7}, "PBEsol": {"specific_resistance_fOhm_m2": 1.18, "conductance_per_fOhm_m2": 0.4723, "perfect_crystal's_ballistic_conductance_per_fOhm_m2": 1.07, "percent_of_channels_reflected": 55.7, "program's_estimate_of_the_k_sum's_error_in_the_conductance_percent": 0.7}, "LAK": {"specific_resistance_fOhm_m2": 1.29, "conductance_per_fOhm_m2": 0.4469, "perfect_crystal's_ballistic_conductance_per_fOhm_m2": 1.06, "percent_of_channels_reflected": 57.8, "program's_estimate_of_the_k_sum's_error_in_the_conductance_percent": 0.7}}, "clean_boundary's_specific_resistance_fOhm_m2": {"r²SCAN": 1.11, "PBEsol": 1.06, "LAK": 1.18}, "added_resistance_fOhm_m2": {"r²SCAN": 0.11, "PBEsol": 0.12, "LAK": 0.11}, "added_as_percent_of_the_clean": {"r²SCAN": 10, "PBEsol": 11, "LAK": 10}, "agreement": "All 3 methods with a value have it raise the resistance, by 10% to 11%.", "in_r²SCAN": {"guest's_neighbours_within_1.25_times_its_shortest_bonds_A": {"Ni": [2.47, 2.47, 2.5, 2.5, 2.59, 2.68, 2.86], "Al": [2.65, 2.8, 2.8, 2.84, 3.05, 3.05]}, "widening_over_the_clean_boundary_A": -0.01, "grains'_slide_from_the_start_A": 0.05, "largest_change_in_a_distance_under_3.5_A_from_the_start_A": 0.03, "guest's_Bader_charge_e": 0.16}, "notes_on_the_results": {"doubts": ["In r²SCAN and PBEsol and LAK this cell or the clean one lacks the second, refined self-consistent run, so their difference is less sure."]}}, {"guests_per_nm2": 4.06, "guests'_spacing_along_their_rows_and_between_those_A": [4.0, 6.1], "doubts": ["Some of these results are doubtful; see the notes after them."], "results": {"r²SCAN": {"specific_resistance_fOhm_m2": 1.65, "conductance_per_fOhm_m2": 0.3856, "perfect_crystal's_ballistic_conductance_per_fOhm_m2": 1.06, "percent_of_channels_reflected": 63.6, "program's_estimate_of_the_k_sum's_error_in_the_conductance_percent": 0.7}, "PBEsol": {"specific_resistance_fOhm_m2": 1.63, "conductance_per_fOhm_m2": 0.389, "perfect_crystal's_ballistic_conductance_per_fOhm_m2": 1.06, "percent_of_channels_reflected": 63.5, "program's_estimate_of_the_k_sum's_error_in_the_conductance_percent": 0.7}, "LAK": {"specific_resistance_fOhm_m2": 1.65, "conductance_per_fOhm_m2": 0.3853, "perfect_crystal's_ballistic_conductance_per_fOhm_m2": 1.06, "percent_of_channels_reflected": 63.6, "program's_estimate_of_the_k_sum's_error_in_the_conductance_percent": 0.7}}, "clean_boundary's_specific_resistance_fOhm_m2": {"r²SCAN": 1.11, "PBEsol": 1.06, "LAK": 1.18}, "added_resistance_fOhm_m2": {"r²SCAN": 0.54, "PBEsol": 0.57, "LAK": 0.47}, "added_as_percent_of_the_clean": {"r²SCAN": 48, "PBEsol": 54, "LAK": 40}, "agreement": "All 3 methods with a value have it raise the resistance, by 40% to 54%.", "in_r²SCAN": {"guest's_neighbours_within_1.25_times_its_shortest_bonds_A": {"Ni": [2.46, 2.46, 2.48, 2.48, 2.6, 2.63, 2.89], "Al": [2.67, 2.78, 2.78, 2.92, 3.0, 3.0, 3.07]}, "widening_over_the_clean_boundary_A": -0.07, "grains'_slide_from_the_start_A": 0.24, "largest_change_in_a_distance_under_3.5_A_from_the_start_A": 0.11, "guest's_Bader_charge_e": 0.17}, "notes_on_the_results": {"doubts": ["In r²SCAN and PBEsol and LAK this cell or the clean one lacks the second, refined self-consistent run, so their difference is less sure."]}}], "the_boundary": {"about": "In r²SCAN, for the clean boundary in the periodic bicrystal. A bond joins unlike atoms within 3.1 Å. An atom is disturbed if its neighbours lie, as a root mean square, over a tenth of the shortest bond from their places in either grain.", "lattice_constants_A": [2.864, 2.864, 2.864], "energy_J_m2": 1.198, "excess_volume_A3_per_A2": 0.5, "repeat's_area_A2": 24.6, "the_boundary's_plane_is": "no mirror or glide plane", "disturbed_atoms_per_nm2": 61.0, "net_bonds_missing_per_nm2": 24.4, "shortest_distances_A": {"bicrystal": {"Al–Al": 2.65, "Al–Ni": 2.34, "Ni–Ni": 2.4}, "bulk": {"Al–Al": 2.86, "Al–Ni": 2.48, "Ni–Ni": 2.86}}}, "structure_at_4.06_guests_per_nm2": {"guest's_place_among_the_atoms_between_counted_from_0": 15, "repeat_in_the_plane_A": [[4.05, 0.0, 0.0], [2.025, 6.075, 0.0]], "lower_crystal": {"fills_the_heights_below_A": 4.284, "vectors_A": [[4.05, 0.0, 0.0], [-2.025, 6.075, 0.0], [0.0, -2.7, 0.9546]], "atoms_A": [["Ni", 2.024, 4.905, 4.523], ["Al", 2.024, 4.23, 6.909]]}, "atoms_between_A": [["Ni", 2.024, 4.911, 4.526], ["Al", 4.049, 3.564, 5.001], ["Ni", 2.024, 2.215, 5.468], ["Al", 4.049, 0.861, 5.953], ["Ni", 4.049, 5.59, 6.436], ["Al", 2.024, 4.231, 6.921], ["Ni", 4.049, 2.891, 7.373], ["Al", 2.024, 1.552, 7.849], ["Ni", 4.049, 0.175, 8.336], ["Al", 4.049, 4.91, 8.819], ["Ni", 2.024, 3.553, 9.36], ["Al", 4.049, 2.171, 9.788], ["Ni", 2.024, 0.916, 10.156], ["Al", 2.024, 5.606, 10.786], ["Ni", 4.049, 4.113, 11.126], ["Mo", 2.024, 2.899, 11.878], ["Ni", 4.049, 1.555, 12.275], ["Ni", 2.024, 0.057, 12.394], ["Al", 2.024, 5.503, 13.497], ["Al", 4.049, 3.628, 13.632], ["Al", 2.023, 1.555, 14.181], ["Ni", 2.023, 3.759, 15.04], ["Ni", 4.048, 5.441, 15.18], ["Al", 4.048, 0.291, 16.072], ["Al", 4.048, 3.137, 16.553], ["Ni", 2.023, 1.671, 16.558], ["Ni", 2.023, 4.281, 17.427], ["Al", 4.048, 5.694, 17.817], ["Ni", 4.048, 1.069, 18.331], ["Al", 2.023, 2.364, 18.841], ["Ni", 4.048, 3.712, 19.239], ["Al", 2.023, 5.082, 19.729], ["Ni", 2.023, 0.353, 20.217], ["Al", 4.048, 1.7, 20.714], ["Ni", 2.023, 3.068, 21.189], ["Al", 4.048, 4.403, 21.641], ["Ni", 2.023, 5.739, 22.133], ["Al", 2.023, 1.024, 22.606], ["Ni", 4.048, 2.375, 23.084], ["Al", 2.023, 3.723, 23.569]], "upper_crystal": {"fills_the_heights_above_A": 23.801, "vectors_A": [[-4.05, 0.0, 0.0], [2.025, -6.075, 0.0], [0.0, 2.7, 0.9546]], "atoms_A": [["Ni", 4.048, 1.025, 18.312], ["Al", 4.048, 1.7, 20.698]]}}, "notes_on_the_results": {"doubts": ["Few or none of the search's random starts led straight to this form, so a lower one may well exist."]}, "run_times": ["r²SCAN relaxation between two leads, in our DFT code (70 atoms): 10 s on one H200.", "r²SCAN relaxation of a bicrystal and its third vector, in our DFT code, 2 runs (168 atoms): 56 to 368 s each on 32 vCPUs (AMD EPYC 9755, Intel Xeon).", "r²SCAN relaxation between two leads, in our DFT code (210 atoms): 483 s on 32 vCPUs (AMD EPYC 9755).", "r²SCAN transmission in our DFT code, 2 runs (102 to 306 atoms): 64 to 220 s each on one H100.", "PBEsol transmission in our DFT code, 2 runs (102 to 306 atoms): 53 to 169 s each on one H100.", "LAK transmission in our DFT code, 2 runs (102 to 306 atoms): 69 to 550 s each on one H100.", "r²SCAN transmission in our DFT code (102 atoms): 524 s on 32 vCPUs (AMD EPYC 9755).", "PBEsol transmission in our DFT code (102 atoms): 582 s on 32 vCPUs (Intel Xeon).", "LAK transmission in our DFT code (102 atoms): 718 s on 32 vCPUs (Intel Xeon).", "r²SCAN relaxation of a bicrystal and its third vector, in our DFT code, 2 runs (56 atoms): 34 to 86 s each on 16 vCPUs (AMD EPYC 9755, Intel Xeon 6975P-C).", "r²SCAN relaxation between two leads, in our DFT code (70 atoms): 14 s on one H100."]}